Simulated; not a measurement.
{"material": "R-3m PtCoO₂(01-12) on P6₃/mmc Hf(0001)", "family": "joints between two conductors", "design": {"substrate": "Hf", "film": "PtCoO2", "fit": 1}, "method": "One abrupt interface between two stoichiometric slabs in vacuum, at 0 K, with the film strained to the substrate. Indices are on the axes of each space group's standard setting. Each crystal was relaxed beforehand in r²SCAN+rVV10 in VASP. The learned potential PET-MAD ranked its faces and endings, and with D3 chose the arrangement, and but for magnetic metals and some other magnets set the film's thinning and inner displacements and each slab's far face, which DFT holds as they are. r²SCAN+rVV10 in our DFT code (PAW, 480 eV, dipole correction) relaxed up to 6 Å on each side of the interface, and the same atoms of each slab alone, for up to three pairs of endings. The values are those of the pair with the highest work of separation less the cost of its two cuts, which is the potential's less what the bare slabs gain in DFT.", "check_against_measurements": {"summary": "The works were compared with published values for 30 pairs. The 6 pairs of solid elements, whose values rest on estimated surface energies, were 0.27 J/m² off (root mean square), but the 24 of a metal on a carbide, nitride or boride, mostly measured as liquid drops and then raised by 28% (the median by which the solid metals' calculated surface energies exceed their liquids' measured surface tensions), were 1.3 J/m² too high on average, and their differences hardly beat predicting none (1.15 against 1.26 J/m²). The work functions of 41 faces, nearly all of elements, were 0.31 eV off, and 0.11 eV too low on average. Works between other compounds, and the distance, are unchecked. About a fifth of the library was added after this comparison: most of its magnets, ordered alloys and semimetals, every crystal of over 24 atoms, and those with Pr, Nd or a noble gas.", "properties": {"work of separation": {"bar": "missed, with an error in a change of 1.18 J/m², against a bar of 0.45 and 1.44 for predicting no change", "least_change_taken_as_resolved": "1.45 J/m²"}, "contact potential": {"bar": "missed, with an error in a change of 0.41 eV, against a bar of 0.30 and 0.82 for predicting no change", "least_change_taken_as_resolved": "0.45 eV"}}}, "warnings": ["Nothing tests how far the two crystals would react in time, or whether this interface could be grown. Other faces, endings or oxygen contents can give very different values."], "substrate": {"formula": "Hf", "space_group": "P6_3/mmc", "lattice_lengths_A": [3.183, 3.183, 5.022], "face": "(0001)", "cells_in_the_ending": 1, "outer_planes_before_relaxing": "Hf, Hf at 2.5 Å", "bare_work_function_eV": 4.61}, "film": {"formula": "PtCoO2", "space_group": "R-3m", "lattice_lengths_A": [2.815, 2.815, 17.819], "face": "(01-12)", "cells_in_the_ending": 1, "outer_planes_before_relaxing": "O, PtCo at 0.5 Å, O at 1.1 Å, O at 2.4 Å", "on_the_relaxed_bare_face": "each element's outermost atom lies at a depth of 0.0 Å for O, 0.5 Å for Co and 0.5 Å for Pt", "note": "The lattice lengths are the unstrained crystal's, and the bare levels the strained film's.", "bare_work_function_eV": 5.01}, "fit": "2 cells of PtCoO₂(01-12) on 4 of Hf(0001), with [2-1-10] along [1-100], in 35.1 Å² and 60 atoms; the film is strained by +3.4% and −2.1% in the plane and −0.4% along its normal", "values": {"work_of_separation_J_per_m2": 4.68, "shortest_distance_across_A": 2.16, "contact_potential_eV": 0.4}, "standard_errors": {}, "definitions": {"work_of_separation_J_per_m2": "The energy to part the interface into two relaxed slabs, with the film still strained.", "shortest_distance_across_A": "The shortest distance between an atom of the substrate and one of the film.", "contact_potential_eV": "The film's work function less the substrate's, on the bare faces that join."}, "search": ["the learned potential PET-MAD, with D3's dispersion, relaxed 32 placings, and has a work of separation of 4.82 J/m² for this one", "Hf ends, before relaxing and in one cell of its face, in Hf, Hf at 2.5 Å", "PtCoO₂ ends, before relaxing and in one cell of its face, in O, PtCo at 0.5 Å, O at 1.1 Å, O at 2.4 Å"], "other_endings": [], "bonding": "shortest distance across 2.16 Å (O–Hf, the film's atom first); contacts within 1.17 times their covalent radii and 0.7 Å of both atoms' shortest: O–Hf 11.4 per nm² at 2.16–2.30 Å, Co–Hf 8.5 per nm² at 2.44–2.81 Å, Pt–Hf 11.4 per nm² at 2.72–3.17 Å", "structure": {"cell_A": [[0.0, 5.513, 0.0], [-6.365, 0.0, 0.0], [0.0, 0.0, 35.84]], "symbols": "Hf Hf Hf Hf Hf Hf Hf Hf Hf Hf Hf Hf Hf Hf Hf Hf Hf Hf Hf Hf O Co Pt O O Co Pt O O Co Pt O O Co Pt O O Co Pt O O Co Pt O O Co Pt O O Co Pt O O Co Pt O O Co Pt O", "substrate_atoms": 20, "positions_from_the_learned_potential_A": [[-1.59, 0.92, 6.9], [-3.18, 1.84, 9.32], [-1.59, 0.92, 11.88], [-3.13, 1.85, 14.41], [-1.38, 0.93, 16.84], [-3.19, 3.67, 6.9], [-4.77, 4.59, 9.32], [-3.18, 3.68, 11.88], [-4.82, 4.55, 14.46], [-3.26, 3.7, 17.01], [-4.78, 0.92, 6.9], [-0.0, 1.84, 9.32], [-4.77, 0.92, 11.88], [-6.34, 1.86, 14.37], [-4.66, 0.96, 16.76], [-0.0, 3.67, 6.9], [-1.59, 4.59, 9.32], [-6.37, 3.68, 11.88], [-1.63, 4.58, 14.43], [-0.19, 3.7, 16.96], [-2.97, 5.06, 28.94], [-1.84, 3.69, 28.47], [-4.88, 5.07, 28.43], [-0.53, 5.07, 28.06], [-2.18, 3.69, 26.66], [-0.98, 5.06, 26.19], [-4.17, 3.69, 26.13], [-6.15, 3.69, 25.67], [-1.46, 5.07, 24.35], [-0.26, 3.69, 23.85], [-3.44, 5.07, 23.85], [-5.42, 5.07, 23.34], [-0.72, 3.69, 22.01], [-5.87, 5.06, 21.52], [-2.71, 3.69, 21.55], [-4.65, 3.69, 21.05], [-0.01, 5.04, 19.66], [-5.2, 3.68, 19.06], [-1.98, 5.08, 19.12], [-3.99, 5.1, 18.49], [-2.97, 2.31, 28.94], [-1.84, 0.93, 28.47], [-4.88, 2.31, 28.43], [-0.53, 2.31, 28.06], [-2.18, 0.93, 26.66], [-0.98, 2.31, 26.19], [-4.17, 0.93, 26.13], [-6.15, 0.93, 25.67], [-1.46, 2.31, 24.35], [-0.26, 0.93, 23.85], [-3.44, 2.31, 23.85], [-5.42, 2.31, 23.34], [-0.72, 0.93, 22.0], [-5.87, 2.32, 21.52], [-2.7, 0.94, 21.52], [-4.66, 0.93, 21.05], [-0.01, 2.32, 19.65], [-5.27, 0.92, 19.12], [-1.98, 2.32, 19.11], [-4.01, 2.28, 18.48]], "relaxed_positions_A": [[-1.59, 0.92, 6.9], [-3.18, 1.84, 9.32], [-1.59, 0.92, 11.88], [-3.11, 1.86, 14.42], [-1.42, 0.93, 16.84], [-3.19, 3.67, 6.9], [-4.77, 4.59, 9.32], [-3.18, 3.68, 11.88], [-4.82, 4.54, 14.43], [-3.3, 3.69, 16.96], [-4.78, 0.92, 6.9], [-0.0, 1.84, 9.32], [-4.77, 0.92, 11.88], [-6.36, 1.87, 14.37], [-4.69, 0.95, 16.74], [-0.0, 3.67, 6.9], [-1.59, 4.59, 9.32], [-6.37, 3.68, 11.88], [-1.64, 4.59, 14.44], [-0.19, 3.7, 16.93], [-2.95, 5.05, 28.96], [-1.82, 3.68, 28.48], [-4.87, 5.06, 28.44], [-0.52, 5.06, 28.07], [-2.17, 3.68, 26.67], [-0.96, 5.05, 26.2], [-4.15, 3.68, 26.15], [-6.13, 3.68, 25.68], [-1.45, 5.06, 24.36], [-0.25, 3.68, 23.86], [-3.43, 5.06, 23.86], [-5.4, 5.06, 23.36], [-0.72, 3.68, 22.03], [-5.86, 5.05, 21.52], [-2.71, 3.68, 21.57], [-4.65, 3.68, 21.07], [0.0, 5.03, 19.68], [-5.21, 3.67, 19.02], [-1.98, 5.07, 19.15], [-3.97, 5.1, 18.45], [-2.95, 2.3, 28.96], [-1.82, 0.92, 28.48], [-4.87, 2.3, 28.44], [-0.52, 2.3, 28.07], [-2.17, 0.92, 26.67], [-0.96, 2.3, 26.2], [-4.15, 0.92, 26.15], [-6.13, 0.92, 25.68], [-1.45, 2.3, 24.36], [-0.25, 0.92, 23.86], [-3.43, 2.3, 23.86], [-5.4, 2.3, 23.36], [-0.71, 0.92, 22.02], [-5.86, 2.31, 21.52], [-2.7, 0.92, 21.54], [-4.65, 0.92, 21.05], [0.0, 2.31, 19.67], [-5.28, 0.91, 19.11], [-1.97, 2.31, 19.13], [-3.99, 2.27, 18.46]], "largest_force_eV_per_A": 0.02}, "run_times": ["structure search with the learned potential PET-MAD and D3 (60 atoms): 99 s on 16 vCPUs (AMD EPYC).", "r²SCAN+rVV10 relaxation of a slab in our DFT code, 3 runs (20 to 60 atoms): 75 to 195 s each on 16 vCPUs (AMD EPYC).", "r²SCAN+rVV10 single point of a slab in our DFT code, 3 runs (20 to 60 atoms): 37 to 162 s each on 16 vCPUs (AMD EPYC)."]}